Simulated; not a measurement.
{"formula": "TmAgTe2", "space_group": "P-42_1m", "property": "Pockels effect", "method": {"name": "r²SCAN perturbation theory for χ⁽²⁾, the Raman tensors and the Born charges, and r²SCAN+rVV10 finite displacements for the vibrations at Γ, in a clamped cell at 0 K and at low optical frequency", "program": "Our DFT code, with our own scripts for combining those by Veithen, Gonze and Ghosez's formula", "known_error": "In our tests on three crystals whose gaps in r²SCAN are under 1.5 eV, CdSe's r was 0.9 times the measured one, GaAs's 1.4 times, and CuCl's had the wrong sign."}, "notes": ["r is in Voigt's notation, with x, y and z along a, b and c. Symmetry gives the entries that aren't listed, and all change sign in the inverted crystal.", "Each largest value is over all polarisations of the light and directions of the field. The field's sense, which isn't given, is the one that makes r positive, and its parts' signs follow that.", "A field E changes the refractive index n by −n³rE/2.", "The tests that give the known error had no compound of Tm.", "The values leave out spin–orbit coupling.", "The remaining notes are on the crystal's structure and ground state.", "Tm is calculated as trivalent, with its 4f electrons held in the core, so their moment and levels are left out. Its PAW file is pslibrary's, regenerated with an added f projector that was set by agreement with VASP.", "Tm's empty 4f level may really lie below the conduction band, and narrow the gap.", "r²SCAN+rVV10 puts Cu's and Ag's filled d levels too high, so such a compound's gap is typically 0.6 to 1.1 eV too narrow, and can close.", "The ground state's values with spin–orbit coupling are our DFT code's without it, plus the changes that VASP finds in r²SCAN, since our DFT code can't add it with our PAW files that hold 4f electrons in the core."], "caution": "Some of these results are doubtful; see the notes after them.", "structure": {"cell": {"a": 7.041, "c": 4.57}, "sites": [["Ag", "2a", 0, 0, 0], ["Tm", "2c", 0, 0.5, 0.1973], ["Te", "4e", 0.2023, 0.7023, 0.7096]], "relaxed_in": "r²SCAN+rVV10", "starting_structure": "a calculated one from the Materials Project"}, "values": {"largest_r_pm_per_V": 1.17, "largest_n3r_pm_per_V": 35.3, "largest_n3r_over_the_permittivity_along_the_field_pm_per_V": 1.97, "of_the_largest_r": {"light_polarised": "at θ = 45° from z and φ = 45° from x", "field": "at θ = 85° from z and φ = 45° from x", "electrons_part_pm_per_V": 0.14, "ions_part_pm_per_V": 1.02, "clamped_permittivity_along_the_field": 17.9, "vibrations_that_give_most": [{"frequency_cm-1": 38, "part_pm_per_V": 1.39, "kinetic_energy": "42% on Ag, 30% on Tm and 29% on Te"}, {"frequency_cm-1": 143, "part_pm_per_V": -0.57, "kinetic_energy": "71% on Te and 24% on Tm"}]}, "r_pm_per_V": {"r41": 1.16, "r63": 0.2}, "electrons_parts_pm_per_V": {"r41": 0.14, "r63": 0.13}, "ions_parts_pm_per_V": {"r41": 1.02, "r63": 0.07}, "refractive_indices_for_light_polarised": {"across c": 3.185, "along c": 3.051}}, "ground_state": {"method": "r²SCAN+rVV10", "program": "our DFT code", "energy_above_hull_meV_per_atom": 0, "magnetic_order_without_4f_moments": "none"}, "notes_on_the_results": {"notes": ["The electrons' response keeps r²SCAN's own gap, which is about 1.2 eV on its k-mesh, though a mesh can miss the band edges. The cell is clamped, as above its acoustic resonances, so the part that a piezoelectric strain adds is left out.", "An assumed error of 0.06 eV/Å² in the force constants could change the largest r by about 0.13 pm/V.", "The product n³r is largest for about the same light and field as r.", "The ratio of n³r to the clamped permittivity along the field is largest for about the same light and field as r.", "The k-points, the basis and the real-space grids leave an error of up to about 8% of the largest entry of χ⁽²⁾ or of the Raman tensors. That is the program's own bound, whose part from the k-points was 2 to 25 times the true error in our tests."]}, "run_times": {"this_property": ["Our DFT code, r²SCAN DFPT Raman tensors and χ⁽²⁾ with their ground state (8 atoms, 80 k-points, 768-point k-mesh for the field's response in a reduced basis): 21 min on 16 vCPUs (AMD EPYC).", "Our DFT code, r²SCAN+rVV10 finite-difference Γ-point phonons with their ground state (8 atoms, 175 k-points): 3.2 min on 16 vCPUs (AMD EPYC).", "Our DFT code, r²SCAN DFPT permittivity and Born charges with their ground state (8 atoms, 175 k-points, 1,400-point k-mesh for the field's response in a reduced basis): 2.9 min on 16 vCPUs (AMD EPYC).", "Together these used 7.2 vCPU-hours."]}}